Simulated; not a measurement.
{"formula": "RbTl2InBr4", "space_group": "P2/m", "property": "spin–orbit splittings at the band edges", "method": {"name": "r²SCAN with spin–orbit coupling", "program": "dft", "known_error": "In our tests on 11 semiconductors with no atom heavier than tellurium, r²SCAN's split-off energies were typically 5% under the measured ones (in Carrier and Wei, arXiv:cond-mat/0403409), while its gaps are usually too narrow, and its spin splittings have had only one test against measurement (Sakano et al., arXiv:1205.3005)."}, "notes": ["The bands, and so the gap, were made self-consistent with spin–orbit coupling, with no atom moved.", "The crystal has an inversion, which with time reversal keeps every level twofold, so no band's spins are split.", "Coordinates of k are in the reciprocal axes of the conventional cell.", "The remaining notes are on the crystal's structure and ground state.", "Without spin–orbit coupling, the gap in r²SCAN+rVV10 of a halide of Tl or Pb is typically about 10% too narrow.", "With spin–orbit coupling a gap in r²SCAN+rVV10 is usually too narrow, so it needn't be nearer the real one than the gap without."], "structure": {"cell": {"a": 8.142, "b": 4.704, "c": 8.143, "beta": 109.45}, "sites": [["Rb", "1a", 0, 0, 0], ["Tl", "1f", 0, 0.5, 0.5], ["Tl", "1g", 0.5, 0, 0.5], ["In", "1e", 0.5, 0.5, 0], ["Br", "2m", 0.2532, 0, 0.7496], ["Br", "2n", 0.2549, 0.5, 0.2533]], "relaxed_in": "r²SCAN+rVV10", "starting_structure": "a calculated one from the Alexandria database"}, "values": {"r²SCAN_gap_without_the_coupling_eV": 2.16, "r²SCAN_gap_with_the_coupling_eV": 1.99, "valence_top_at": "zone-boundary point k = (0.5, 0.5, −0.5)", "conduction_bottom_at": "Γ", "valence_spin_splitting_meV": 0, "valence_spin_splitting_coefficient_α_eV_Å": 0, "conduction_spin_splitting_meV": 0, "conduction_spin_splitting_coefficient_α_eV_Å": 0}, "ground_state": {"method": "r²SCAN+rVV10", "program": "dft", "energy_above_hull_meV_per_atom": 45, "magnetic_order": "none"}, "notes_on_the_results": {"notes": ["Without the coupling, neither edge is a threefold level that lies clear of the other bands, so no split-off energy is given."]}, "run_times": {"this_property": ["r²SCAN single point, 2 runs (8 atoms): 4 s (32 k-points) and 7 s (120 k-points) on 4 vCPUs (AMD EPYC).", "r²SCAN single point with band energies (8 atoms, 32 k-points, bands at 96 k-points): 6 s on 16 vCPUs (Intel Xeon).", "r²SCAN single point with band energies, 2 runs (8 atoms, 32 k-points): 5 s (bands at 23 k-points) and 10 s (bands at 11 k-points) on 4 vCPUs.", "r²SCAN+SOC single point with band energies (8 atoms, 32 k-points, with a search for the band edges over many further k-points): 11 s on 16 vCPUs (AMD EPYC).", "Together these used 6.3 vCPU-minutes."]}}